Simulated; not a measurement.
{"formula": "V2NiGa", "space_group": "P4/mmm", "property": "magnetocrystalline anisotropy and orbital moments", "method": {"name": "r²SCAN with spin–orbit coupling, in the projected form, by second variation, summed by tetrahedra, without the spins' canting", "program": "dft", "known_error": "On 20 ferromagnetic metals in our tests, given their measured structures and orders, it had the measured easy direction for 16 and the anisotropy constant within a factor of two for 10, but another order can reverse its sign. r²SCAN has no unique form for spins that can tilt. On 60 random magnets with small cells, in the DFT code but with smearing, older PAW data and coarser k-meshes, the spin–orbit part in its multicollinear form, which we trust less, differed from the projected form's by a median of 21%, and had the other sign for 6."}, "notes": ["In the calculated order, spins are opposed in all of the V–V pairs at 2.51 Å and in none at 3.54 Å. The real crystal's pattern can be another.", "The anisotropy is for 0 K, and includes the dipolar energy. We haven't tested the orbital moments against measurements.", "The remaining notes are on the crystal's structure and ground state.", "r²SCAN can give a metal moments that are too large, or that the real one lacks, and can choose the wrong order."], "structure": {"cell": {"a": 3.545, "c": 4.069}, "sites": [["V", "2e", 0, 0.5, 0.5], ["Ni", "1a", 0, 0, 0], ["Ga", "1c", 0.5, 0.5, 0]], "relaxed_in": "r²SCAN", "starting_structure": "a calculated one from the Alexandria database"}, "values": {"anisotropy_constant_MJ_per_m3": 0.17, "anisotropy_energy_meV_per_magnetic_atom": 0.027, "easy_axis": "c", "direction_is_clear_of_the_k_point_error": true, "orbital_moments_μB": {"spins along c": {"V": -0.012}, "spins along a": {"V": -0.011}}}, "ground_state": {"method": "r²SCAN", "program": "dft", "energy_above_hull_meV_per_atom": 12, "magnetic_order": "antiferromagnetic"}, "notes_on_the_results": {"notes": ["Spin–orbit coupling is added to the collinear state by second variation. In r²SCAN the spin moments within atomic spheres are V ±1.05 μB.", "The easy axis is c. Spins at right angles to it, along a, cost 0.0269 meV per magnetic atom more, so K = 0.169 MJ/m³, to within about 0.011 from the k-points and how they are summed.", "In meV per magnetic atom, the energy along a less that along c is made of +0.0196 from spin–orbit coupling in second variation with smearing, −0.0013 from removing the smearing and +0.0086 from the dipolar fields between the atoms (without a sample's shape). Half the change in each element's spin–orbit energy is V +0.0060, Ni +0.0109, Ga +0.0020. That splits what two elements cause together equally between them, and would add up to the first part if second order were exact.", "Orbital moments are means over a site's atoms, projected on orthogonalised (Löwdin) atomic orbitals, in second variation, and positive where parallel to the atom's spin.", "The dipolar part is summed over the spin density of the run without spin–orbit coupling. It leaves out each atom's field on itself, taking an atom to be all the points that lie nearest to it. With touching spheres as the atoms, it would be +0.0098 meV per magnetic atom, in place of +0.0086.", "In its projected form, r²SCAN sees the spin density only along the direction that is being tested, so a tilt of the spins away from that direction has no exchange field. Symmetry lets the spins cant when they lie along some of these directions. The projected form leaves out the energy of that canting, which can exceed the whole anisotropy, and reverse its sign.", "The finest k-mesh has 3,456 points. The directions' energies are summed on it by tetrahedra, which have no smearing but converge more slowly with the k-mesh. The density, the spin and orbital moments and the elements' shares have a Gaussian smearing of 0.1 eV. The PAW data and the cutoff, of 528 eV, are the defaults of the DFT code.", "The remaining notes are on the crystal's structure and ground state.", "Another structure of this formula, one from Alexandria in space group Immm, lies 11 meV per atom below the crystal."]}, "run_times": {"this_property": ["r²SCAN single point (8 atoms, 432 k-points, spin-polarised): 20 s on 4 vCPUs (Intel Xeon).", "NumPy and SciPy, dipolar sum over the spin density: 4 s on 4 vCPUs (Intel Xeon).", "r²SCAN single point with force-theorem magnetic anisotropy, continued from the converged state (8 atoms, 432 k-points, 3,456-point k-mesh for the non-self-consistent bands, spin-polarised): 2.3 min on 4 vCPUs (Intel Xeon).", "Together these used 11 vCPU-minutes."]}}